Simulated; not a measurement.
{"formula": "Ba2EuSbO6", "space_group": "Fm-3m", "property": "Mössbauer parameters", "of": {"nucleus": "121Sb"}, "method": {"name": "r²SCAN", "program": "dft", "known_error": "In our tests its isomer shifts missed 16 measured ones by 0.5 mm/s on average, and its quadrupole couplings missed 83 measured ones of various elements, three of them Sb's, by 10% in the median."}, "notes": ["The parameters are for atoms at rest. Velocities are for the γ ray of 37.13 keV. The coupling is eQVzz, for the ground level's tabulated quadrupole moment Q of −543 mb (Stone, IAEA, INDC(NDS)-0833, 2021).", "The hyperfine field rests on the calculated magnetic order, leaves out its orbital and dipolar parts, and isn't given as a value. At Sb in Pd₂MnSb it was 15% too large (Phys. Rev. C 13, OSTI 7362589).", "The isomer shift is against InSb, from the density at the nucleus by a straight line that is fitted to the measured shifts of 16 sites. In our tests that line put InSb itself at +0.47 mm/s, and not at zero. How well it ranks similar crystals hasn't been tested.", "Spin–orbit coupling is left out, which can move the gradients at and beside Eu and Sb. In our tests it moved some heavy elements' by next to nothing, and Bi's in Bi₂Se₃ by over half.", "The gradients are those of the magnetic state, whose order, uneven filling of the orbitals or slight distortion can give a site a gradient or an asymmetry that the structure's symmetry forbids.", "The remaining notes are on the crystal's structure and ground state.", "r²SCAN puts Eu's filled 4f levels too high, which narrows the gap of a compound of divalent Eu or closes it, and its volume can be 5% too small. It also binds trivalent Eu too weakly, by about 0.6 eV for each Eu atom beyond its usual error, in our test against measurement.", "Beside the open 4f shell of trivalent Ce, Eu or Yb, the gap in r²SCAN usually opens at the 4f levels, and was 4 to 8 times too narrow in our tests on five oxides.", "r²SCAN can choose the wrong magnetic order, or give one to a crystal that really has none."], "caution": "The crystal's structure or ground state is in some doubt; see the notes after the results.", "structure": {"cell": {"a": 8.514}, "sites": [["Ba", "8c", 0.25, 0.25, 0.25], ["Eu", "4a", 0, 0, 0], ["Sb", "4b", 0.5, 0.5, 0.5], ["O", "24e", 0.2663, 0, 0]], "relaxed_in": "r²SCAN", "starting_structure": "a measured one from the Crystallography Open Database"}, "values": {"sites": {"Sb": {"isomer_shift_mm_per_s": 8.24, "quadrupole_coupling_mm_per_s": 0.03, "Vzz_1e21_V_per_m2": -0.077, "asymmetry": 0, "Vzz_axis": "along ⟨111⟩", "contact_hyperfine_field_T": null}}}, "ground_state": {"method": "r²SCAN", "program": "dft", "energy_above_hull_meV_per_atom": 0, "magnetic_order": "ferromagnetic", "kind_of_order_is_decided_in_this_method": false}, "notes_on_the_results": {"notes": ["At Sb the calculation gives a contact hyperfine field of +3.5 T, counted as positive along the crystal's net spin moment.", "By Löwdin's projections, Sb's valence shell holds 0.95 s and 1.80 p electrons, of which the p orbital along the axis of Vzz holds 0.60 electrons, and the two across it 0.60 each on average. These counts move charge from anions to cations, so they compare only between sites with like neighbours, and to about 0.03 electron. In our tests an imbalance of under 0.2 electron followed the gradient poorly. In a few test crystals an s electron was worth about −19 mm/s of shift, and a p electron +1.", "The structure's symmetry would allow no gradient at Sb, but the calculated crystal lies slightly off that symmetry, by too little to be shown.", "The remaining notes are on the crystal's structure and ground state.", "Its Eu has a moment of about 6 μB, which marks it as trivalent, or nearly so. The real trivalent ion has no moment in its ground state, since its orbital moment, which is left out here, cancels its spin. r²SCAN also puts its one empty majority-spin 4f level at or just above the Fermi level, which closes any real gap or makes it far too narrow.", "The magnetic order is undecided, since the lowest states are too close to rank with confidence.", "The gap depends on the order: in r²SCAN and on the same k-points, another state, with opposed spins and no net moment, has a gap that is 0.15 eV wider.", "A distortion to a lower symmetry strains the crystal by up to 0.3%, which is averaged out in the structure that is given."]}, "run_times": {"this_property": ["r²SCAN single point with electric field gradients (10 atoms, 6×6×6 k-mesh, spin-polarised): 28 s on 4 vCPUs (AMD EPYC).", "r²SCAN single point (10 atoms, 6×6×6 k-mesh, spin-polarised): 40 s on 4 vCPUs (AMD EPYC).", "Together these used 4.5 vCPU-minutes."]}}